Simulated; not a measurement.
{"film": "amorphous In–Ga oxide (In:Ga = 1:1)", "defect": "one added H", "method": "Plane-wave PAW DFT in VASP 6.6.1, with the potentials In_d, Ga_d_GW, Zn, O and H, at 450 eV, in a periodic amorphous cell of about 72 metal atoms, made self-consistent at the one k-point (¼, ¼, ¼). Each run begins with a rough one in PBEsol, which in a charged cell gives a BRMIX warning, as it starts from neutral atoms. Every run is a single point at a structure that r²SCAN relaxed in our DFT code, in a cell that a learned potential had quenched. A defect's structure is a minimum from a search about one site. It needn't be the lowest there, nor its charge the stable one. The cell has one defect for about 100 O, and a uniform background cancels any charge. Its O are matched to the perfect film's by the least movement, which also names any vacant site, and a distance from the defect is from the nearest of that site and its H. r²SCAN and LAK are meta-GGAs, and HSE06 is a screened hybrid. A shift is a core electron's binding energy, as XPS sees it, less its element's mean in the perfect cell. An initial-state shift has no hole, and is that of the depth of r²SCAN's 1s level, for the metals too. A shift with the hole comes from the cost in total energy of taking an electron from one atom's O 1s, In 3d, Ga 2p or Zn 2p shell and out of the cell, while the valence electrons relax, without spin, and the atoms and the other core electrons are held. That cost less the 1s level's depth is set against its mean over eight O, or two atoms of that metal, drawn at random from the perfect cell, and the difference is added to the initial-state shift. A defect's cell is aligned with the perfect one on the levels of the half of the atoms that lie furthest from the defect. The atoms described are any hydroxyl's O, the nearest metal to any H on metal and, where electrons are trapped, the nearby metal or pair of metals whose spheres gain most s electrons in r²SCAN. Beside an H, those must also match the metals that hold the electrons in our DFT code. If that leaves no O or no metal, the most changed one is added, which is that within 4 Å whose 1s level the defect moves most, up or down. In, Ga and Zn count as bonded to O within 2.65, 2.35 and 2.5 Å, and to H within 2.45, 2.2 and 2.25, and H to O within 1.3.", "film's_making": "The film is modelled by 8 cubic, periodic and stoichiometric cells of 180 atoms, with no surface and no hydrogen of their own. A learned potential cooled each from a melt, at 10 K/ps from 1,900 to 700 K, at no pressure. r²SCAN relaxed the cells to zero pressure, though a cube keeps a shear stress of about 1 GPa, and aged them: it put a vacancy (neutral, and +2) or a proton at each O, or a hydride beside each metal atom, relaxed, undid that and relaxed again, and kept any form that was over 0.04 eV lower with no O–O or metal–metal bond. A wider search can still find lower ones. A sputtered or ALD film isn't made so, and its structure may differ.", "known_errors": "An initial-state shift can have the wrong sign beside a defect: in our first 450 or so defects, r²SCAN's hole added 0.4 to 1.0 eV at a hydroxyl, and took 0.3 to 1.0 eV from a metal with trapped electrons, 0.2 ± 0.1 from a hydride's metal and 0.1 ± 0.2 from an O beside a vacancy. Beside a charged defect that was alone, with no free carriers, the shifts would be roughly 0.2 eV higher for each positive charge and lower for each negative one, which can be 100% of them, and that isn't added. The few drawn atoms leave the zero of the shifts with a hole unsure by about 0.04 eV, or 8% of a shift of 0.5 eV. In five defects' cells, a cutoff of 600 eV or four k-points moved r²SCAN's shifts by at most 0.01 eV, or 2% of their mean size. Between gases, such shifts were within about 5% of those of PySCF with all electrons, though each metal had only two or three gases. No larger cell was tried, and no second code has repeated a film.", "lab_check": "Against hydroxyls' measured O 1s shifts in eight crystalline hydroxides and oxyhydroxides, r²SCAN's were 14% (0.16 eV) off on average, mostly too small, which passes our bar of 25%. LAK's and HSE06's were 12% off. In amorphous InGaZnO₄, ZnGa₂O₄ and ZnAl₂O₄, seven separations of O 1s from a metal's line, less the same in that metal's own oxide, were 92% (0.23 eV) off in r²SCAN, which misses that bar, though the sources themselves scatter by 0.1 to 0.3 eV. The shifts of metal–metal bonds in GaSe and InSe had the right sign and were 33% too small, but are too few for a test. No shift at a vacancy or a hydride was checked.", "series": "XPS shifts: added H atoms in amorphous In–Ga oxide (In:Ga = 1:1)", "cell": {"name": "cell 6, site 109", "atoms_with_no_defect": "In36 Ga36 O108", "side_Å": 13.23, "film's_density_g/cm³": 6.02}, "charge": "−1", "hydrogen_is": "a hydroxyl", "atoms_within_4_Å_of_the_defect_or_described_below,_by_their_numbers_in_this_cell,_xyz_in_Å": "H 180: 0.00 0.00 0.00; O 158: -0.82 -0.18 0.55; O 75: 1.38 0.33 -0.60; Ga 70: -0.26 0.65 2.22; In 4: -2.49 -0.22 -0.70; O 83: 0.66 2.16 1.28; In 16: 1.44 -1.60 -1.61; Ga 48: 1.17 1.92 -1.54; Ga 51: 2.29 1.21 0.89; O 126: 1.38 -2.35 0.44; O 109: -0.64 2.16 -1.80; O 95: 1.65 -0.01 2.40; O 90: -0.92 -0.95 3.20; O 107: -2.04 -2.81 0.06; O 174: -3.05 1.71 -0.23; O 89: -2.25 -0.62 -2.68; O 105: -1.85 1.42 2.81; In 26: -0.18 -3.59 0.65; O 93: 2.64 2.58 -0.68; Ga 63: -1.95 3.10 -0.85; In 24: 2.75 -1.92 2.03; O 143: 3.84 -0.34 1.00; In 18: -0.78 -1.88 -3.63", "about_this_form": ["Its H is bonded as at charge +1, and metals nearby trap the two further electrons. Except in Ga-rich films with no In, such forms nearly always lie over their site's form at +1 in HSE06, even with the Fermi level at the conduction edge.", "The film doesn't go back once this defect is undone, so its changes include a lasting rearrangement."], "atoms": [{"line": "O 1s of atom 158", "is": "a hydroxyl's O", "neighbours_(and_how_many_O_each_metal_has)": "Ga at 1.94 Å (6 O), In at 2.09 Å (4 O); H at 1.002 Å", "from_the_defect_Å": 1.0, "in_the_perfect_film": "In at 2.04 Å (5 O), In at 2.07 Å (5 O), In at 2.15 Å (6 O)", "moved_from_there_Å": 3.55, "initial-state_shift_in_r²SCAN_eV": -0.24, "of_which_the_change_from_the_perfect_film_eV": 0.25, "shift_with_the_hole_eV": {"r²SCAN": 0.34, "LAK": 0.43, "HSE06": 0.32}}, {"line": "In 3d of atom 16", "is": "a metal with a share of the trapped electrons", "neighbours": "O at 2.09, 2.17, 2.18 and 2.25 Å; nearest metal In at 3.02 Å", "from_the_defect_Å": 2.69, "in_the_perfect_film": "O at 2.04, 2.04, 2.08, 2.10 and 2.26 Å; nearest metal In at 3.34 Å", "moved_from_there_Å": 0.43, "s_electrons_gained_in_r²SCAN": 0.09, "initial-state_shift_in_r²SCAN_eV": -0.04, "of_which_the_change_from_the_perfect_film_eV": 0.63, "shift_with_the_hole_eV": {"r²SCAN": -0.66, "LAK": -0.69, "HSE06": -0.7}}, {"line": "In 3d of atom 18", "is": "a metal with a share of the trapped electrons", "neighbours": "O at 2.09, 2.13, 2.16 and 2.33 Å; nearest metal In at 3.02 Å", "from_the_defect_Å": 4.16, "in_the_perfect_film": "O at 2.07, 2.08, 2.08, 2.19 and 2.32 Å; nearest metal In at 3.14 Å", "moved_from_there_Å": 0.28, "s_electrons_gained_in_r²SCAN": 0.08, "initial-state_shift_in_r²SCAN_eV": 0.08, "of_which_the_change_from_the_perfect_film_eV": 0.42, "shift_with_the_hole_eV": {"r²SCAN": -0.48, "LAK": -0.5, "HSE06": -0.52}}], "other_atoms_within_4_Å": {"columns": "the atom (and its neighbours), its distance from the defect in Å, its initial-state shift in r²SCAN, and the change in that from the perfect film, in eV", "rows": ["O 75 (InGa2) 1.54 -0.31 0.17", "Ga 70 (6 O, was 5 O) 2.32 -0.39 -0.26", "In 4 (4 O) 2.59 -0.11 -0.18", "O 83 (Ga3) 2.60 -0.66 -0.17", "Ga 48 (4 O) 2.73 0.01 0.17", "Ga 51 (6 O) 2.74 -0.19 0.09", "O 126 (In3) 2.76 -0.34 0.06", "O 109 (InGa2) 2.88 0.28 0.16", "O 95 (InGa3) 2.91 -0.05 -0.01", "O 90 (InGa2) 3.46 -0.65 -0.26", "O 107 (In2Ga) 3.47 0.24 0.34", "O 174 (In2Ga) 3.50 -0.51 -0.24", "O 89 (In3) 3.56 -0.24 0.18", "O 105 (In2Ga) 3.65 -0.78 -0.04", "In 26 (5 O) 3.66 0.21 0.21", "O 93 (Ga3) 3.75 -0.16 0.03", "Ga 63 (4 O) 3.76 0.06 0.04", "In 24 (6 O) 3.92 -0.22 0.10", "O 143 (In2Ga2) 3.98 0.27 0.02"]}, "initial-state_shifts_in_r²SCAN_of_the_cell's_107_O_other_than_a_hydroxyl's": {"mean_change_from_the_perfect_film_of_the_12_within_4_Å_eV": 0.02, "greatest_eV": {"here": 1.2, "at_the_same_sites_in_the_perfect_film": 1.14}, "number_over_+0.8_eV": {"here": 1, "at_the_same_sites_in_the_perfect_film": 1}}, "rough_addition_to_the_shifts_beside_the_defect_if_it_were_alone,_with_no_background_or_free_carriers,_as_a_point_charge_in_the_film's_calculated_static_permittivity_eV": -0.2, "mean_seconds_for_one_hole_on_16_vCPUs,_with_the_last_two_starting_from_r²SCAN's_orbitals": {"the start in PBEsol": 344, "r²SCAN": 553, "LAK": 696, "HSE06": 3687}, "run_times": ["r²SCAN ground state, with core levels and field gradients, in VASP, 2 runs (180 to 181 atoms): 475 to 664 s each on 16 vCPUs (AMD EPYC).", "single points with a core hole in r²SCAN, then LAK, then HSE06, in VASP, 3 runs (181 atoms): 4,848 to 5,801 s each on 16 vCPUs (AMD EPYC, Intel Xeon).", "LAK ground state, with core levels and field gradients, in VASP (181 atoms): 870 s on 16 vCPUs (AMD EPYC).", "HSE06 ground state, with core levels and field gradients, in VASP (181 atoms): 3,398 s on 16 vCPUs (Intel Xeon)."]}